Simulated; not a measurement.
{"formula": "Ag6Zn5", "space_group": "C2/m", "property": "optical response and colour of a metal", "method": {"name": "r²SCAN", "program": "dft", "known_error": "In our tests on 21 metals, its reflectance near 633 nm missed the measured one by 4 percentage points in the median, but by 19 to 28 in copper, TiN and AuAl₂, and in an earlier test by 38 in VN."}, "notes": ["The spectrum is that of independent particles, without local fields or spin–orbit coupling. The free electrons' damping isn't calculated, but taken as 0.1 eV. The transitions between bands are smeared by 0.1 eV, and their lifetimes, which would smooth peaks and dips, are left out.", "A reflectance is a flat surface's at normal incidence, and the colour is that of its mirror reflection in daylight. They and ε are means over polarisations. The film is free-standing and has that mean ε, and the sunlight is AM1.5G. The sphere is far smaller than the wavelength, and a value for a range is a mean over photon energy.", "r²SCAN puts the filled d bands of Ag too high, so any transitions from them begin too low, in a true metal by some tenths of an eV.", "The lowest plasmon is taken as the first energy at which ε₁ rises through zero with an ε₂ under 2, or under 5 if that zero is sharp. The strongest peak of energy loss can lie far higher. Over 8 eV ε₁ often grazes zero, so the plasmon can be many eV wide, and another zero could have counted. Its energy hasn't been tested against measurement."], "values": {"unscreened_plasma_energy_of_free_electrons_eV": 7.14, "least_unscreened_plasma_energy_over_polarisations_eV": 6.02, "polarisation_of_plasmon_and_onset": "in the direction in which the crystal conducts best", "lowest_plasmon_eV": 8.66, "interband_onset_eV": null, "reflectance_percent": {"450 nm": 73, "550 nm": 76, "633 nm": 78, "650 nm": 78}, "permittivity_at_633_nm": {"ε1": -20, "ε2": 18}, "interband_ε2": {"0.5 eV": 74, "0.75 eV": 49, "1 eV": 36, "1.25 eV": 33, "1.5 eV": 25, "2 eV": 16, "3 eV": 6.9, "5 eV": 3.0}, "plasmonic_quality_−ε1/ε2_at_633_nm": 1.1, "colour_CIELAB": {"L*": 90, "a*": 2, "b*": 2, "C*": 3}, "sunlight_absorbed_by_an_opaque_piece_percent": 21, "daylight_through_a_10_nm_film_percent": 23, "width_of_hyperbolic_range_eV": 0.0, "absorption_of_a_small_sphere_in_water_um2_per_um3": {"400 to 700 nm": 13, "700 to 1350 nm": 2.4}, "mean_interband_ε2_from_800_to_2500_nm": 41}, "structure": {"cell": {"a": 8.077, "b": 10.376, "c": 4.701, "beta": 115.19}, "sites": [["Ag", "4i", 0.309, 0, 0.8719], ["Ag", "8j", 0.1913, 0.3538, 0.6346], ["Zn", "2a", 0, 0, 0], ["Zn", "4g", 0, 0.2726, 0], ["Zn", "4h", 0, 0.1299, 0.5]], "relaxed_in": "r²SCAN", "starting_structure": "a calculated one from the Alexandria database"}, "ground_state": {"method": "r²SCAN", "program": "dft", "energy_above_hull_meV_per_atom": 56, "magnetic_order": "none"}, "notes_on_the_results": {"notes": ["The free electrons' plasma energy is 7.14 eV (7.7 at 11° from c, 7.6 along b and 6.0 at 36° from a). The plasmon is given for light polarised in the direction in which the crystal conducts best. With the transitions between bands, the lowest plasmon lies at 8.66 eV, where that polarisation's ε₁ rises through zero and ε₂, with the free electrons' part, is 2.0.", "For light polarised in the direction in which the crystal conducts best, the ε₂ of the transitions between bands is already over 1 at 0.3 eV, the lowest energy that is looked at, so no onset is given. A clear window, in which it stays under 1 just above the plasmon, is looked for only where the plasmon lies under 5 eV.", "At 633 nm, depending on the polarisation, the reflectance runs from 74 to 83%, a contrast of 9 points.", "The absorption of a small sphere of it in water has no strong, clear peak between 0.5 and 5 eV, but rises to 157 μm² per μm³ by 5 eV. The sphere's plasmon needs ε₁ near −3.5 and a small ε₂.", "From 7.44 eV to 8 eV, the highest that is looked at, ε₁ is negative for one polarisation and positive for another. But to count as hyperbolic it has to be larger in size than ε₂ in both, and no such range is 0.05 eV wide. Within that stretch it comes nearest at 7.99 eV, where ε is −0.14 + 2.2i nearly perpendicular to the bc plane and 0.11 + 2.1i along b."]}, "run_times": {"this_property": ["r²SCAN single point with independent-particle optics (11 atoms, 324 k-points, 144 bands, k·p interpolation between the k-points): 84 s on 16 vCPUs (Intel Xeon)."]}}